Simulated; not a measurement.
{"material": "amorphous Tb₀.₉Ta₀.₁O₁.₃₇N₀.₁₅ on GaN", "family": "amorphous insulators on GaN and silicon carbide", "design": {"channel": "GaN", "host": "Tb", "guest": "Ta", "share": 0.1, "nitrogen": 0.1}, "what": "one cell of amorphous Tb₀.₉Ta₀.₁O₁.₃₇N₀.₁₅", "formula": "Ta4Tb36N6O55", "method": "Quenched from the melt with the learned potential PET-MAD, which also gave the vibrations, and relaxed with its cell in r²SCAN (our DFT code). The gap with vibrations is from one snapshot, so its difference from the gap at rest is noisy. A gap is at Γ. It passes over one filled level for every 20 anions, and up to as many empty ones that are spread over fewer than ten atoms. The optical permittivity is from r²SCAN in VASP.", "check_against_measurements": {"summary": "Barriers for holes were compared with 18 photoemission values from three groups, mostly of simple oxides on GaN. A change of insulator within one group's values was 0.63 eV off, against 1.03 eV for predicting no change, but among the metal oxides alone it was hardly better than predicting no change. Barriers for electrons failed the same check (1.6 eV off, no better than no change), and oxynitrides, the interface's own dipole and the other properties are unchecked.", "properties": {"barrier for holes": {"bar": "missed, with an error in a change of 0.63 eV, where 0.5 was allowed and predicting no change gives 1.03", "least_change_taken_as_resolved": "0.65 eV"}}, "failed": {"barrier for electrons": "an error in a change of 1.63 eV, against a bar of 0.50 and 1.60 for predicting no change"}}, "known_limit": "Against 12 measured cases on GaN and SiC, ten of this method's conduction edges were within about 0.8 eV, as often high as low. MgO's was about 3 eV too low, and that of an oxide of Al and Ti 1.5 eV too high. So a change in the barrier for electrons between insulators was no better than predicting none. Where our DFT code holds a lanthanide's 4f shell in the core, it uses pslibrary's PAW files with an added f projector. That projector was set by agreement with VASP, so a repeat in VASP isn't wholly independent.", "caveats": ["The learned potential treated Tb as Y. DFT has Tb with its 4f shell in the core, so the edges leave out any 4f levels.", "By our own rule, a cell is partly crystallised if its cations' strongest Bragg peak is over half a perfect crystal's. Glassy ones have 0.15 to 0.4 of it, and some lie between.", "The hybrid's gaps of these glasses can miss those of real films by about 2 eV either way. Silica's is 9.9 eV against a measured 8.9 (Afanas'ev and Stesmans, 2000), and MgO's barriers on GaN are 2.3 eV for holes and 0.1 for electrons, against a measured 1.2 and 2.8 (Supardan and colleagues, 2019)."], "quench_ps": 14.1, "partly_crystallised": true, "density_g_cm3": 7.868, "optical_permittivity_zz": 4.038, "gap_ev": {"r2scan": 3.463, "hse06": 4.289, "dielectric_dependent_pbe0": 5.009, "dielectric_dependent_pbe0_with_vibrations": 4.98}, "cations": {"Ta": {"anions_around": 5.25, "median_bond_angstrom": 1.958}, "Tb": {"anions_around": 6.25, "median_bond_angstrom": 2.303}}, "largest_force_left_ev_angstrom": 0.019, "structure_from_learned_potential": {"lattice_angstrom": [[11.614, 0.0, 0.0], [0.0, 11.614, 0.0], [0.0, 0.0, 11.614]], "sites_fractional": [["O", 0.4967, 0.5789, 0.9462], ["O", 0.1331, 0.8969, 0.6754], ["Tb", 0.4543, 0.0068, 0.7124], ["O", 0.2351, 0.364, 0.7978], ["Tb", 0.9191, 0.1708, 0.0089], ["Tb", 0.1387, 0.8681, 0.2827], ["N", 0.0002, 0.2765, 0.3455], ["Tb", 0.3379, 0.3014, 0.6392], ["O", 0.9465, 0.6026, 0.9665], ["O", 0.0625, 0.1457, 0.7865], ["Tb", 0.9594, 0.8258, 0.569], ["O", 0.4608, 0.5184, 0.2302], ["Tb", 0.6205, 0.5804, 0.3389], ["O", 0.7465, 0.3954, 0.6614], ["O", 0.2139, 0.0222, 0.3641], ["Tb", 0.3076, 0.4737, 0.9253], ["Tb", 0.6362, 0.8803, 0.3448], ["Tb", 0.365, 0.6795, 0.1796], ["O", 0.2838, 0.4632, 0.4961], ["Tb", 0.6526, 0.7152, 0.0933], ["O", 0.025, 0.5347, 0.4359], ["Tb", 0.8769, 0.9178, 0.1528], ["Tb", 0.8472, 0.4557, 0.0271], ["Ta", 0.2773, 0.8837, 0.9685], ["O", 0.5248, 0.6627, 0.7206], ["O", 0.1044, 0.2121, 0.0561], ["O", 0.285, 0.7016, 0.6067], ["O", 0.7736, 0.0051, 0.3056], ["O", 0.8101, 0.1791, 0.5734], ["N", 0.7699, 0.6287, 0.7347], ["Tb", 0.1782, 0.6392, 0.4655], ["N", 0.5372, 0.279, 0.197], ["O", 0.0026, 0.7664, 0.1842], ["Tb", 0.682, 0.1568, 0.2202], ["N", 0.141, 0.8194, 0.896], ["O", 0.8645, 0.8808, 0.7278], ["O", 0.2332, 0.8267, 0.1156], ["O", 0.5439, 0.0991, 0.959], ["O", 0.828, 0.7061, 0.5001], ["N", 0.2946, 0.6387, 0.8277], ["Tb", 0.0935, 0.6818, 0.0457], ["Tb", 0.4402, 0.5702, 0.5703], ["Tb", 0.6407, 0.4995, 0.7801], ["Ta", 0.4344, 0.7068, 0.8526], ["O", 0.4602, 0.2379, 0.4802], ["O", 0.5632, 0.6903, 0.4815], ["O", 0.5929, 0.1521, 0.6864], ["Tb", 0.6459, 0.2919, 0.539], ["O", 0.2404, 0.5701, 0.0713], ["Tb", 0.6953, 0.9888, 0.9247], ["Tb", 0.8766, 0.5358, 0.5915], ["O", 0.3637, 0.8645, 0.8147], ["O", 0.7685, 0.0674, 0.0791], ["O", 0.8221, 0.0985, 0.8298], ["O", 0.7958, 0.4923, 0.3865], ["O", 0.9901, 0.388, 0.6282], ["O", 0.9852, 0.0083, 0.5293], ["O", 0.4245, 0.7891, 0.0071], ["Tb", 0.8987, 0.2673, 0.7314], ["Tb", 0.5347, 0.2454, 0.8446], ["O", 0.5461, 0.4535, 0.4535], ["O", 0.6554, 0.3803, 0.925], ["O", 0.4881, 0.4104, 0.6978], ["Ta", 0.1795, 0.7459, 0.7304], ["O", 0.6158, 0.9107, 0.7595], ["O", 0.5262, 0.0285, 0.2674], ["Tb", 0.8918, 0.1102, 0.4081], ["O", 0.8291, 0.2952, 0.1491], ["Tb", 0.0063, 0.9749, 0.8205], ["Tb", 0.9132, 0.6557, 0.3232], ["O", 0.3122, 0.2124, 0.2589], ["Tb", 0.1729, 0.0382, 0.5521], ["O", 0.3636, 0.9988, 0.5559], ["O", 0.6809, 0.9216, 0.5215], ["O", 0.2628, 0.7194, 0.3246], ["Tb", 0.1002, 0.367, 0.4887], ["O", 0.9068, 0.3279, 0.9077], ["N", 0.042, 0.6764, 0.6834], ["Tb", 0.7434, 0.0309, 0.6596], ["O", 0.9691, 0.9826, 0.9964], ["Tb", 0.4212, 0.3613, 0.3343], ["O", 0.5372, 0.7452, 0.2346], ["O", 0.7636, 0.7643, 0.2439], ["O", 0.0507, 0.7733, 0.416], ["O", 0.2828, 0.0422, 0.9897], ["O", 0.0074, 0.0218, 0.2494], ["Tb", 0.4248, 0.1588, 0.1048], ["Tb", 0.5507, 0.4251, 0.081], ["Tb", 0.6706, 0.7605, 0.6238], ["Tb", 0.8787, 0.7233, 0.8423], ["O", 0.4031, 0.3138, 0.9847], ["Ta", 0.8733, 0.3702, 0.2932], ["O", 0.2036, 0.2186, 0.5394], ["O", 0.695, 0.5404, 0.1289], ["O", 0.934, 0.4945, 0.1999], ["O", 0.7618, 0.8191, 0.9846], ["Tb", 0.2052, 0.2038, 0.8885], ["Tb", 0.1279, 0.1677, 0.2359], ["O", 0.7556, 0.2604, 0.3645], ["Tb", 0.3946, 0.0843, 0.392], ["O", 0.3644, 0.1646, 0.7708]]}, "structure_after_r2scan": {"lattice_angstrom": [[11.46, 0.282, 0.078], [0.282, 11.956, -0.489], [0.078, -0.489, 11.44]], "sites_fractional": [["O", 0.5263, 0.5929, 0.9536], ["O", 0.2085, 0.9317, 0.7052], ["Tb", 0.4252, 0.0176, 0.7499], ["O", 0.2384, 0.3769, 0.7987], ["Tb", 0.8908, 0.1671, 0.9993], ["Tb", 0.1306, 0.8593, 0.2992], ["N", 0.9914, 0.2532, 0.3254], ["Tb", 0.3641, 0.2689, 0.6601], ["O", 0.9591, 0.6027, 0.9543], ["O", 0.044, 0.1325, 0.7414], ["Tb", 0.9125, 0.825, 0.5501], ["O", 0.4795, 0.509, 0.2321], ["Tb", 0.6285, 0.5806, 0.3555], ["O", 0.7391, 0.3884, 0.6606], ["O", 0.2066, 0.0224, 0.3741], ["Tb", 0.3483, 0.4758, 0.9042], ["Tb", 0.6475, 0.8693, 0.3492], ["Tb", 0.3731, 0.6675, 0.1963], ["O", 0.282, 0.4783, 0.4757], ["Tb", 0.6511, 0.7025, 0.093], ["O", 0.0236, 0.5305, 0.4384], ["Tb", 0.8745, 0.9057, 0.1384], ["Tb", 0.8707, 0.4573, 0.018], ["Ta", 0.2871, 0.8914, 0.0113], ["O", 0.5278, 0.6705, 0.7366], ["O", 0.083, 0.1858, 0.0368], ["O", 0.2902, 0.7011, 0.6204], ["O", 0.7754, 0.9915, 0.2977], ["O", 0.8003, 0.1701, 0.5613], ["N", 0.7799, 0.6318, 0.7152], ["Tb", 0.1683, 0.6417, 0.4795], ["N", 0.5073, 0.2574, 0.1831], ["O", 0.0126, 0.756, 0.1701], ["Tb", 0.6449, 0.1267, 0.2268], ["N", 0.1521, 0.853, 0.9218], ["O", 0.841, 0.8998, 0.7389], ["O", 0.2408, 0.808, 0.1353], ["O", 0.5425, 0.0961, 0.922], ["O", 0.798, 0.677, 0.4573], ["N", 0.2965, 0.6632, 0.8572], ["Tb", 0.1229, 0.6782, 0.0234], ["Tb", 0.4326, 0.5628, 0.5839], ["Tb", 0.647, 0.5145, 0.785], ["Ta", 0.4445, 0.7165, 0.8791], ["O", 0.4613, 0.2554, 0.4749], ["O", 0.5438, 0.6861, 0.5], ["O", 0.5608, 0.1713, 0.6773], ["Tb", 0.6474, 0.3003, 0.5123], ["O", 0.2613, 0.5588, 0.0695], ["Tb", 0.7114, 0.9703, 0.9057], ["Tb", 0.8688, 0.516, 0.5609], ["O", 0.3819, 0.8734, 0.8576], ["O", 0.7461, 0.0598, 0.0761], ["O", 0.7757, 0.1391, 0.8266], ["O", 0.7835, 0.4464, 0.3965], ["O", 0.9867, 0.3731, 0.5995], ["O", 0.9878, 0.9854, 0.5223], ["O", 0.4443, 0.7928, 0.0415], ["Tb", 0.8932, 0.2696, 0.706], ["Tb", 0.6093, 0.249, 0.8439], ["O", 0.5465, 0.4555, 0.4566], ["O", 0.7026, 0.4048, 0.9238], ["O", 0.4766, 0.4326, 0.72], ["Ta", 0.2043, 0.7803, 0.7478], ["O", 0.5982, 0.9228, 0.7391], ["O", 0.5298, 0.0126, 0.3145], ["Tb", 0.8954, 0.0961, 0.3946], ["O", 0.7978, 0.3006, 0.1262], ["Tb", 0.0155, 0.9637, 0.7987], ["Tb", 0.9168, 0.645, 0.2931], ["O", 0.2596, 0.251, 0.3089], ["Tb", 0.1642, 0.0587, 0.5723], ["O", 0.3634, 0.0635, 0.5802], ["O", 0.7264, 0.8975, 0.5215], ["O", 0.2584, 0.7137, 0.3418], ["Tb", 0.1222, 0.3568, 0.4559], ["O", 0.9463, 0.3166, 0.8952], ["N", 0.0504, 0.7541, 0.6993], ["Tb", 0.7165, 0.0412, 0.6498], ["O", 0.921, 0.9796, 0.9593], ["Tb", 0.4075, 0.3707, 0.3349], ["O", 0.5484, 0.7297, 0.2546], ["O", 0.7765, 0.7709, 0.2229], ["O", 0.028, 0.7576, 0.4093], ["O", 0.2878, 0.0383, 0.0815], ["O", 0.0096, 0.0038, 0.2345], ["Tb", 0.4061, 0.1813, 0.0308], ["Tb", 0.5888, 0.4035, 0.1001], ["Tb", 0.657, 0.7598, 0.6301], ["Tb", 0.8871, 0.7243, 0.8356], ["O", 0.4655, 0.3385, 0.9607], ["Ta", 0.8644, 0.3458, 0.2786], ["O", 0.2051, 0.2339, 0.5641], ["O", 0.7186, 0.5429, 0.149], ["O", 0.9412, 0.4636, 0.2021], ["O", 0.7516, 0.8038, 0.972], ["Tb", 0.138, 0.2457, 0.8653], ["Tb", 0.134, 0.1399, 0.2135], ["O", 0.7496, 0.2342, 0.3445], ["Tb", 0.3771, 0.1051, 0.3955], ["O", 0.3207, 0.1635, 0.8332]]}, "run_times": ["r²SCAN and HSE06 on the channel's crystal in our DFT code (4 atoms): 11 s on 16 vCPUs (Intel Xeon).", "melt, quench and vibrations of the glass with PET-MAD, 6 runs (101 atoms): 936 to 1,481 s each on 4 vCPUs (AMD EPYC, Intel Xeon).", "r²SCAN relaxation of the glass in our DFT code, 6 runs (101 atoms): 205 to 539 s each on 16 vCPUs (AMD EPYC, Intel Xeon).", "levels of the glass in our DFT code, once with HSE06 and twice with dielectric-dependent PBE0, 6 runs (101 atoms): 246 to 624 s each on 16 vCPUs (AMD EPYC, Intel Xeon).", "melt and quench of the insulator on the channel with PET-MAD, 10 runs (280 atoms): 684 to 1,571 s each on 16 vCPUs (AMD EPYC, Intel Xeon).", "r²SCAN relaxation of the stack in our DFT code, 10 runs (370 atoms): 398 to 1,507 s each on 16 vCPUs (AMD EPYC, Intel Xeon)."]}